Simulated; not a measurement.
{"series": "WI2* → WI* + I*, on the clean faces of conductors", "what_changes": "the face", "about": "These values are gathered from the members' own records, and the series may have further members that aren't given here. A pair of members is compared in the methods that have both. The methods disagree on it if two put it in opposite orders, each by more than any stated margin, and it's otherwise too close to tell if one is within that margin. Signs are counted likewise. A percentage is null where the mean size is within the margin. Agreement between methods doesn't show that they're right.", "quantities": [{"quantity": "the reaction's energy, in eV", "methods_and_checks": ["Plane-wave PAW DFT. rev-vdW-DF2 made the structures and vibrations, from starts that learned potentials proposed, and r²SCAN+rVV10, optB88-vdW and RPBE are single points on those structures. optB88-vdW is close kin to rev-vdW-DF2, so their agreement shows little, and RPBE has no dispersion, so it binds large fragments too weakly. A star marks what is adsorbed. Each fragment is alone in its cell on a clean face, where a film that grows is crowded and rough. Energies are electronic, with no zero-point energy unless they say so. Against 9 binding energies of H, O and small molecules on Ru, Rh and Ir, derived from measurements, the mean absolute error was 0.33 eV (29% of the mean size) in rev-vdW-DF2, 0.49 (43%) in r²SCAN+rVV10, 0.33 (29%) in optB88-vdW and 0.29 (25%) in RPBE. In rev-vdW-DF2, all of them were too strong. RPBE's error is mostly that of NH₃ and two alkanes, which it binds too weakly or not at all. In rev-vdW-DF2, 7 differences between them of over 0.2 eV (0.61 on average) were 25% off, and 100% had the right sign. So rev-vdW-DF2 missed our pass mark (0.2 eV and 25%, with differences under 50% off and 85% right in sign). Trends between faces are barely tested. No measured case had a halogen, a precursor or a large ligand, or was on Mo or a compound. In all 26 whole reactions that were checked against tabulated enthalpies (of metal halides, carbonyls and RuO₄), all four methods put the way from the gaseous precursor to the film too far uphill, by a mean 1.6 to 1.9 eV a molecule (47% to 57% of the mean size). Their spread doesn't show this error, and how it's shared among the steps is unknown."], "members": [{"member": "W(110)", "note": "WI2* is 0.16 eV higher in rev-vdW-DF2 in the lowest pose found with no bond past the usual limit. WI* has a pose 0.33 eV lower in rev-vdW-DF2 that counts as broken, though its W–I distance is only 3.58 Å, so its energy depends on where a bond is taken to end.", "rev-vdW-DF2": 0.22, "r²SCAN+rVV10": 0.2, "optB88-vdW": 0.14, "RPBE": -0.2}, {"member": "tetragonal WSi₂(112)", "rev-vdW-DF2": -0.07, "r²SCAN+rVV10": -0.02, "optB88-vdW": -0.12, "RPBE": -0.27}], "agreement": {"margin": 0.05, "all methods but RPBE": {"on_each_member's_sign": {"agree": 1, "disagree": 0, "too_close_to_tell": 1}, "on_each_pair's_order": {"agree": 1, "disagree": 0}}, "all methods": {"on_each_member's_sign": {"agree": 0, "disagree": 1, "too_close_to_tell": 1}, "on_each_pair's_order": {"agree": 1, "disagree": 0}}, "r²SCAN+rVV10 against rev-vdW-DF2": {"on_each_member's_sign": {"agree": 1, "disagree": 0, "too_close_to_tell": 1}, "on_each_pair's_order": {"agree": 1, "disagree": 0}, "mean_difference": 0.015, "mean_absolute_difference_as_percent_of_the_mean_size": 24.1, "mean_absolute_difference_in_changes_between_members_as_percent_of_their_mean_size": 24.1}, "optB88-vdW against rev-vdW-DF2": {"on_each_member's_sign": {"agree": 2, "disagree": 0}, "on_each_pair's_order": {"agree": 1, "disagree": 0}, "mean_difference": -0.065, "mean_absolute_difference_as_percent_of_the_mean_size": 44.8, "mean_absolute_difference_in_changes_between_members_as_percent_of_their_mean_size": 10.3}, "RPBE against rev-vdW-DF2": {"on_each_member's_sign": {"agree": 1, "disagree": 1}, "on_each_pair's_order": {"agree": 1, "disagree": 0}, "mean_difference": -0.31, "mean_absolute_difference_as_percent_of_the_mean_size": 213.8, "mean_absolute_difference_in_changes_between_members_as_percent_of_their_mean_size": 75.9}}}, {"quantity": "the barrier, as the rise from the reactants to the highest of them, the top and the products, in eV", "methods_and_checks": ["Plane-wave PAW DFT. rev-vdW-DF2 made the structures and vibrations, from starts that learned potentials proposed, and r²SCAN+rVV10, optB88-vdW and RPBE are single points on those structures. optB88-vdW is close kin to rev-vdW-DF2, so their agreement shows little, and RPBE has no dispersion, so it binds large fragments too weakly. A star marks what is adsorbed. Each fragment is alone in its cell on a clean face, where a film that grows is crowded and rough. Energies are electronic, with no zero-point energy unless they say so. Against 15 barriers of small molecules on Ru, Rh, Ir and NiAl, derived from measurements (three are those of functionals that match molecular beams, one of them RPBE), the mean absolute error was 0.41 eV (46% of the mean size) in rev-vdW-DF2, 0.50 (55%) in r²SCAN+rVV10, 0.35 (39%) in optB88-vdW and 0.16 (18%) in RPBE. On average rev-vdW-DF2 put the 7 from the gas 0.56 eV (77%) too low, the 5 splittings on the surface 0.29 eV (31%) too low and the 3 recombinations 0.28 eV (22%) too high. In rev-vdW-DF2, 29 differences between them of over 0.2 eV (0.87 on average) were 58% off, and 86% had the right sign. So rev-vdW-DF2 missed our pass mark (0.2 eV and 25%, with differences under 50% off and 85% right in sign). RPBE met it. Trends between faces are barely tested. No measured case had a halogen, a precursor or a large ligand, or was on Mo or a silicide. In all 26 whole reactions that were checked against tabulated enthalpies (of metal halides, carbonyls and RuO₄), all four methods put the way from the gaseous precursor to the film too far uphill, by a mean 1.6 to 1.9 eV a molecule (47% to 57% of the mean size). Their spread doesn't show this error, and how it's shared among the steps is unknown."], "members": [{"member": "W(110)", "note": "The W–I distance is already 3.53 Å in the minimum before this saddle, as such a bond is stretched in the reactant too. WI2* is 0.16 eV higher in rev-vdW-DF2 in the lowest pose found with no bond past the usual limit. WI* has a pose 0.33 eV lower in rev-vdW-DF2 that counts as broken, though its W–I distance is only 3.58 Å, so its energy depends on where a bond is taken to end. ", "rev-vdW-DF2": 0.22, "r²SCAN+rVV10": 0.2, "optB88-vdW": 0.14, "RPBE": 0.11}, {"member": "tetragonal WSi₂(112)", "rev-vdW-DF2": 0.25, "r²SCAN+rVV10": 0.38, "optB88-vdW": 0.23, "RPBE": 0.23}], "agreement": {"margin": 0.05, "all methods but RPBE": {"on_each_member's_sign": {"agree": 2, "disagree": 0}, "on_each_pair's_order": {"agree": 0, "disagree": 0, "too_close_to_tell": 1}}, "all methods": {"on_each_member's_sign": {"agree": 2, "disagree": 0}, "on_each_pair's_order": {"agree": 0, "disagree": 0, "too_close_to_tell": 1}}, "r²SCAN+rVV10 against rev-vdW-DF2": {"on_each_member's_sign": {"agree": 2, "disagree": 0}, "on_each_pair's_order": {"agree": 0, "disagree": 0, "too_close_to_tell": 1}, "mean_difference": 0.055, "mean_absolute_difference_as_percent_of_the_mean_size": 31.9, "mean_absolute_difference_in_changes_between_members_as_percent_of_their_mean_size": null}, "optB88-vdW against rev-vdW-DF2": {"on_each_member's_sign": {"agree": 2, "disagree": 0}, "on_each_pair's_order": {"agree": 0, "disagree": 0, "too_close_to_tell": 1}, "mean_difference": -0.05, "mean_absolute_difference_as_percent_of_the_mean_size": 21.3, "mean_absolute_difference_in_changes_between_members_as_percent_of_their_mean_size": null}, "RPBE against rev-vdW-DF2": {"on_each_member's_sign": {"agree": 2, "disagree": 0}, "on_each_pair's_order": {"agree": 0, "disagree": 0, "too_close_to_tell": 1}, "mean_difference": -0.065, "mean_absolute_difference_as_percent_of_the_mean_size": 27.7, "mean_absolute_difference_in_changes_between_members_as_percent_of_their_mean_size": null}}}]}